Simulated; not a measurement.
{"formula": "CdAl2Te4", "space_group": "I-4", "property": "point defect", "of": {"defect": "Li on Cd's site"}, "method": {"name": "DD-RSH-CAM supercell at one k-point, with the atoms held where r²SCAN+rVV10 left them after a search in PBEsol, and corrected for its size", "program": "VASP 6.6.1, with our DFT code for the band gap and the permittivities, and pydefect 0.10.1 for the correction", "known_error": "Four deep acceptors' levels were 0.4 to 1.2 eV deeper than measured."}, "notes": ["Charges from +1 to −1 were calculated, in a supercell of 56 atoms whose images lie 12.4 Å apart. There, at one mean-value k-point, away from Γ, VASP relaxed eight defect structures with PBEsol, and then, with r²SCAN+rVV10, the best at each charge that the defect held. A relaxation stops, often at its first step in the second functional, once it is predicted to gain under 4 meV more in the first or 8 meV in the second, and that gain is counted. One that runs out of steps may have up to 50 meV left. The size correction (after Kumagai and Oba) uses a static permittivity of 9.5 to 9.6 by axis.", "Only the nearest neighbours are listed, so longer bonds may be left out.", "The remaining notes are on the crystal's structure and ground state.", "The gap in r²SCAN+rVV10 is typically 20 to 30% too narrow, by our tests.", "With spin–orbit coupling a gap in r²SCAN+rVV10 is usually too narrow, so it needn't be nearer the real one than the gap without."], "structure": {"cell": {"a": 6.193, "c": 11.782}, "sites": [["Cd", "2a", 0, 0, 0], ["Al", "2b", 0, 0, 0.5], ["Al", "2c", 0, 0.5, 0.25], ["Te", "8g", 0.2261, 0.2455, 0.6378]], "relaxed_in": "r²SCAN+rVV10", "starting_structure": "a calculated one from the Materials Project"}, "values": {"host_band_gap_eV": 2.89, "stable_charges": [0, -1], "further_charges_may_be_stable": true, "transition_levels": [{"charges": "0/-1", "above_valence_band_eV": 0.35, "below_conduction_band_eV": 2.55}]}, "ground_state": {"method": "r²SCAN+rVV10", "program": "our DFT code", "energy_above_hull_meV_per_atom": 0, "magnetic_order": "none"}, "notes_on_the_results": {"notes": ["VASP then ran DD-RSH-CAM on two of the defect's structures and on the perfect cell, with the atoms held. Those are the states that were stable in r²SCAN or might become so, and the hybrid hasn't tested any other charge. The valence-band top is the perfect cell's highest level, moved by r²SCAN's step from its k-point to the true top, and the gap of 2.9 eV is DD-RSH-CAM's by our DFT code. These values leave out spin–orbit coupling, which narrows the ground state's gap by 0.26 eV. DD-RSH-CAM's share of exact exchange falls from 100% at short range to 14% at long range, which is the inverse of the crystal's electronic permittivity, and is half way between at 0.4 Å.", "As the Fermi level rises through the gap, the defect's charge goes from 0 to −1. (0/−1) lies 0.35 eV above the valence-band top and 2.55 eV below the conduction-band bottom. No positive state was found to be stable in the gap (but no starting structure put a second hole into the first one's distortion).", "Counting from the valence-band top, the study from r²SCAN+rVV10's energies, in HSE06's gap of 2.6 eV, has (0/−1) at 0.40 eV. That puts (0/−1) 2.18 eV below HSE06's conduction-band bottom. That study's energy at a charge of 0 isn't plain r²SCAN's, whose self-interaction tends to spread a carrier. The trapped hole's energy is taken from its orbital, as calculated in the same structure without that carrier.", "At a charge of −1, it has 4 Te at 2.76 Å, where Cd had 4 Te at 2.83 Å. At a charge of 0, with one unpaired electron and 48% of the atoms' spin on one Te, it has 4 Te at 2.69 to 2.82 Å, where Cd had 4 Te at 2.83 Å, and lies 0.3 Å off the site.", "With self-interaction taken out, the study in r²SCAN traps a hole 0.40 eV from the valence-band top, at a charge of 0. Methods can differ by half an eV or more on such a carrier, even on one structure."]}, "run_times": {"this_property": ["Our DFT code, r²SCAN DFPT permittivity and Born charges with their ground state (7 atoms, 75 k-points, 7×7×7 k-mesh for the density and further k-points of its own for the field's response): 80 s on 4 vCPUs (AMD EPYC 9R45).", "Our DFT code, RPA@r²SCAN dielectric matrix at one q-point with its ground state (7 atoms, 4 k-points, 942 empty bands, 150 eV screening cutoff): 25 s on 16 vCPUs (AMD EPYC).", "Our DFT code, DD-RSH-CAM single point (7 atoms, 4×4×4 k-mesh): 57 s on 16 vCPUs (AMD EPYC).", "Our DFT code, DD-RSH-CAM's screened stand-in single point with band energies (7 atoms, 4×4×4 k-mesh, bands at 2 k-points): 57 s on 16 vCPUs (Intel Xeon).", "Our DFT code, r²SCAN single point, 2 runs (7 atoms): 9 s (4×4×4 k-mesh) and 17 s (200 k-points) on 4 vCPUs (AMD EPYC).", "Our DFT code, r²SCAN single point with band energies, 2 runs (7 atoms, 4×4×4 k-mesh): 11 s (bands at 26 k-points) and 18 s (bands at 62 k-points) on 4 vCPUs (AMD EPYC).", "Our DFT code, HSE06 single point with band energies (7 atoms, 4×4×4 k-mesh, bands at 2 k-points): 56 s on 16 vCPUs (AMD EPYC).", "Our DFT code, r²SCAN single point with band energies (7 atoms, 75 k-points, bands at 4 k-points): 9 s on 4 vCPUs (Intel Xeon 6975P-C).", "Our DFT code, r²SCAN DFPT Γ-point phonons, permittivity and Born charges with their ground state (7 atoms, 75 k-points, 7×7×7 k-mesh for the density and further k-points of its own for the field's response): 2.2 min on 4 vCPUs (AMD EPYC 9R45).", "pydefect, finite-size charge corrections, 15 runs: 2 to 4 s each on 4 vCPUs, summing to 34 s.", "Its runs, timed or not, include those on the perfect crystal, and the semilocal search for the defect's structures."]}}